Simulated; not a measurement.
{"formula": "Zn2P2O7", "space_group": "C2/m", "property": "band gap", "method": {"name": "HSE06, without phonons or spin–orbit coupling, but for the values that name the coupling", "program": "dft"}, "notes": ["Coordinates of k are in the reciprocal axes of the conventional cell.", "The remaining notes are on the crystal's structure and ground state.", "A real form can lie above another if it is made at high pressure or temperature. DFT can also misrank two forms, as r²SCAN puts rutile above anatase, and hcp Co above bcc."], "structure": {"cell": {"a": 6.563, "b": 8.263, "c": 4.513, "beta": 104.86}, "sites": [["Zn", "4g", 0, 0.3094, 0], ["P", "4i", 0.2157, 0, 0.4071], ["O", "2c", 0, 0, 0.5], ["O", "4i", 0.382, 0, 0.7136], ["O", "8j", 0.2224, 0.153, 0.222]], "relaxed_in": "r²SCAN", "starting_structure": "a calculated one from the Materials Project"}, "values": {"band_gap_eV": 5.94, "gap_type": "indirect", "valence_top_at": "zone-boundary point k = (0, 0, 0.5)", "conduction_bottom_at": "Γ", "least_direct_gap_eV": 6.53, "least_direct_gap_at": "Γ", "band_gap_with_spin_orbit_eV": 5.94}, "ground_state": {"method": "r²SCAN", "program": "dft", "energy_above_hull_meV_per_atom": 10, "band_gap_eV": 4.56, "magnetic_order": "none"}, "notes_on_the_results": {"notes": ["Spin–orbit coupling doesn't change the gap in r²SCAN on this structure, and so is taken not to change HSE06's.", "The remaining notes are on the crystal's structure and ground state.", "The crystal lies 10 meV per atom above another structure of this formula, one from the Materials Project in space group Pbcm."], "on_the_method": {"known_error": "In our tests on crystals other than halides to which it gave 4 to 6 eV, HSE06 missed 14 measured band gaps by 0.4 eV on average, nearly always too narrow, and 28 edges of absorption by as much, either way."}}, "run_times": {"this_property": ["HSE06 single point with band energies (11 atoms, 48 k-points, bands at 1 k-point): 21 s on 16 vCPUs (AMD EPYC).", "r²SCAN+SOC single point with band energies (11 atoms, 80 k-points, with a search for the band edges): 69 s on 16 vCPUs (AMD EPYC).", "Together these used 24 vCPU-minutes.", "Of these, the runs added for a study of the band edges with spin–orbit coupling used 18 vCPU-minutes."]}}